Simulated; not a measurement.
{"formula": "SiO2", "space_group": "Cc", "property": "point defect", "of": {"defect": "Al on Si's site", "site": ["Si", "4a", 0, 0.1262, 0]}, "method": {"name": "HSE06 supercell at one k-point, with the atoms held where r²SCAN left them after a search in PBEsol, and corrected for its size", "program": "VASP 6.6.1, with our DFT code for the band gap and the permittivities, and pydefect 0.10.1 for the correction", "known_error": "Only two deep acceptors' levels were checked, which were 0.06 and 0.13 eV deeper than measured; it binds localised holes less deeply than our study in r²SCAN, by up to 2 eV in the widest gaps."}, "notes": ["Charges from +1 to −1 were calculated, in a supercell of 48 atoms whose images lie 9.6 Å apart. There, at one mean-value k-point, away from Γ, VASP relaxed eleven defect structures with PBEsol, and then, with r²SCAN, the best at each charge that the defect held. A relaxation stops, often at its first step in the second functional, once it is predicted to gain under 4 meV more in the first or 8 meV in the second, and that gain is counted. One that runs out of steps may have up to 50 meV left. The size correction (after Kumagai and Oba) uses a static permittivity of 3.7 to 3.9 by axis. Of two sites it is on the one that is lowest at a charge of −1, by 0.04 eV in PBEsol. Its other charges were started only there, and on another site its levels may differ.", "Only the nearest neighbours are listed, so longer bonds may be left out.", "The remaining notes are on the crystal's structure and ground state.", "The gap in r²SCAN is typically 20 to 30% too narrow, by our tests."], "caution": "Some of these results are doubtful; see the notes after them.", "structure": {"cell": {"a": 5.053, "b": 8.613, "c": 8.282, "beta": 91.94}, "sites": [["Si", "4a", 0, 0.1262, 0], ["Si", "4a", 0.0026, 0.2096, 0.6257], ["O", "4a", 0.2995, 0.1562, 0.0661], ["O", "4a", 0.301, 0.2705, 0.6041], ["O", "4a", 0.4402, 0.4433, 0.0183], ["O", "4a", 0.4624, 0.328, 0.313]], "relaxed_in": "r²SCAN", "starting_structure": "a calculated one from the Materials Project"}, "values": {"host_band_gap_eV": 7.5, "stable_charges": [0, -1], "further_charges_may_be_stable": true, "transition_levels": [{"charges": "0/-1", "above_valence_band_eV": 1.42, "below_conduction_band_eV": 6.07}]}, "ground_state": {"method": "r²SCAN", "program": "our DFT code", "energy_above_hull_meV_per_atom": 8, "magnetic_order": "none"}, "notes_on_the_results": {"notes": ["VASP then ran HSE06 on two of the defect's structures and on the perfect cell, with the atoms held. Those are the states that were stable in r²SCAN or might become so, and the hybrid hasn't tested any other charge. The valence-band top is the perfect cell's highest level, moved by r²SCAN's step from its k-point to the true top, and the gap of 7.5 eV is HSE06's by our DFT code.", "As the Fermi level rises through the gap, the defect's charge goes from 0 to −1. (0/−1) lies 1.42 eV above the valence-band top and 6.07 eV below the conduction-band bottom. No positive state was found to be stable in the gap (but no starting structure put a second hole into the first one's distortion).", "Counting from the valence-band top, the study from r²SCAN's energies, in the same gap, has (0/−1) at 2.78 eV. That study's energy at a charge of 0 isn't plain r²SCAN's, whose self-interaction tends to spread a carrier. The trapped hole's energy is taken from its orbital, as calculated in the same structure without that carrier.", "At a charge of −1, it has 4 O at 1.73 Å, where Si had 4 O at 1.61 Å. At a charge of 0, with one unpaired electron and 71% of the atoms' spin on one O, it has 4 O at 1.70 to 1.85 Å, where Si had 4 O at 1.61 Å.", "With self-interaction taken out, the study in r²SCAN traps a hole 2.78 eV from the valence-band top, at a charge of 0. Methods can differ by half an eV or more on such a carrier, even on one structure.", "At a charge of +1 at least one starting structure didn't settle, or rearranged the whole cell, and is left out.", "HSE06 often makes so wide a gap too narrow, by a few tenths of an eV or, in the widest, by over 2 eV, so levels may lie further from one edge or both than is given, and one just inside the true gap may be missed.", "The remaining notes are on the crystal's structure and ground state.", "The crystal lies 8 meV per atom above another structure of this formula, a measured one (COD 9005017) in space group P3_221."]}, "run_times": {"this_property": ["Our DFT code, r²SCAN single point (12 atoms, 48 k-points): 7 s on 4 vCPUs (AMD EPYC).", "Our DFT code, HSE06 single point with band energies (12 atoms, 30 k-points, bands at 1 k-point): 33 s on 16 vCPUs (AMD EPYC).", "Our DFT code, r²SCAN single point with band energies (12 atoms, 108 k-points, bands at 4 k-points): 13 s on 4 vCPUs (AMD EPYC).", "Our DFT code, r²SCAN DFPT Γ-point phonons, permittivity and Born charges with their ground state (12 atoms, 48 k-points, further k-points of its own for the field's response): 19 s on 16 vCPUs (AMD EPYC).", "pydefect, finite-size charge corrections, 20 runs: 2 to 3 s each on 4 vCPUs, summing to 44 s.", "Its runs, timed or not, include those on the perfect crystal, and the semilocal search for the defect's structures."]}}